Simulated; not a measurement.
{"material": "amorphous Si₀.₇Zn₀.₃O₁.₇ on 3C-SiC", "family": "amorphous insulators on silicon, germanium and other cubic channels", "design": {"channel": "3C-SiC", "host": "Si", "guest": "Zn", "share": 0.3, "nitrogen": 0}, "what": "one periodic stack of amorphous Si₀.₇Zn₀.₃O₁.₇ and 3C-SiC(001), with two interfaces", "formula": "Zn11C60O81Si95", "method": "A stack is periodic, with two abrupt interfaces on 3C-SiC(001), and has no native oxide, interlayer, hydrogen or fixed charge. Both of the channel's faces end in Si. The insulator has just enough extra anions to take the electrons of the faces' cut bonds. The insulator was melted and quenched between the faces by the learned potential PET-MAD, with every mass set to 25 u, under restraints that keep the channel whole, its back bonds free of anions, the anions apart and the film unpolarised. Then r²SCAN relaxed it for up to about eight steps at one k-point, with the channel's inner planes held, and lined up the two sides by the potentials at their atoms. The insulator's edges are medians over 6 cells of the glass alone, which PET-MAD quenched and r²SCAN relaxed. They are from PBE0 with 1/ε∞ of exact exchange, in one snapshot of PET-MAD's zero-point and 300 K vibrations. The channel's edges are HSE06's at r²SCAN's lattice, with the valence edge raised as spin–orbit coupling raises r²SCAN's. The code is our DFT code, but for the channel's lattice and spin–orbit shift and the glass's ε∞, which are VASP's.", "check_against_measurements": {"summary": "This method failed its check, against internal photoemission from one group on 12 channels and photoemission from seven groups on silicon. Between channels, a change in the insulator's conduction edge over the channel's valence edge was 0.68 eV off (root mean square), where 0.5 was allowed and predicting no change gives 0.70. A change of insulator was 0.69 eV off for electrons, against 0.64, and 0.87 for holes, against 0.92. Without silica, both were about twice as far off as predicting no change. Against internal photoemission, the conduction edges of insulators other than silica lay 0.5 eV too low on silicon, on average, and 0.5 eV too high on germanium. Barriers for holes were 0.7 eV too high on average, and Al₂O₃'s and HfO₂'s on silicon 0.9 to 2.3 eV too high. Nine of the alloy channels weren't compared, SiGe among them. The channel's gap, which the barrier for electrons subtracts, is unchecked, as are the density, the permittivity and the bonds.", "properties": {}}, "caveats": ["The potential feels no long-range field, and it sets where the ions near the interface end up, and so the interface's dipole. Melting eight pairs again in r²SCAN moved their mean barriers by up to 0.7 eV, and the standard errors leave that out.", "A stack has a gap if r²SCAN gives it over 0.3 eV at its one k-point. The others are averaged in, and the mean is unsound if they are the majority.", "By our own rule, a cell is partly crystallised if its cations' strongest Bragg peak is over half a perfect crystal's. Glassy ones have 0.15 to 0.4 of it, and some lie between.", "The hybrid's gaps of these glasses can miss those of real films by about 2 eV either way. Silica's is 9.9 eV against a measured 8.9 (Afanas'ev and Stesmans, 2000)."], "against_photoemission": "This very pair wasn't compared. In the check's SiO₂ on 3C-SiC, the insulator's conduction edge over the channel's valence edge is within 0.1 eV of one group's measured value, and the barrier for holes is 1.09 eV above what follows from that group's gap of the insulator. This design may miss by another amount.", "this_stack": {"electron_barrier_ev": 2.573, "hole_barrier_ev": 2.807, "r2scan_gap_at_one_k_point_ev": 2.71}, "mean_of_all_stacks": {"electron_barrier_ev": 2.589, "hole_barrier_ev": 2.79, "percent_with_a_gap": 100.0}, "partly_crystallised": false, "strongest_bragg_peak_of_the_cations": 0.346, "mean_atom_of_the_channel_faces": {"bonds_to_insulator_anions": 2.05, "bonds_to_insulator_cations": 0.0, "bonds_along_the_face": 0.0, "share_with_under_four_bonds": 0.0}, "largest_force_left_ev_angstrom": 0.045, "quench_ps": 14.1, "structure_from_learned_potential": {"lattice_angstrom": [[8.708, 4.354, 0.0], [-4.354, 8.708, 0.0], [0.0, 0.0, 32.829]], "sites_fractional": [["Si", 0.9708, 0.9853, 0.3967], ["Si", 0.3269, 0.1135, 0.4004], ["Si", 0.1879, 0.3946, 0.3936], ["Si", 0.4608, 0.5138, 0.4059], ["Si", 0.3975, 0.8051, 0.4054], ["Si", 0.6954, 0.8983, 0.3905], ["Si", 0.615, 0.2041, 0.393], ["Si", 0.9017, 0.2988, 0.3979], ["Si", 0.8221, 0.6059, 0.3977], ["Si", 0.1011, 0.6993, 0.3931], ["C", 0.252, 0.2446, 0.365], ["C", 0.3482, 0.9541, 0.3691], ["C", 0.4448, 0.6546, 0.3675], ["C", 0.5488, 0.3613, 0.3682], ["C", 0.6508, 0.0527, 0.3605], ["C", 0.7519, 0.7434, 0.3631], ["C", 0.8527, 0.4501, 0.3653], ["C", 0.9503, 0.1463, 0.3653], ["C", 0.0445, 0.8501, 0.3629], ["C", 0.1473, 0.5469, 0.3621], ["Si", 0.1006, 0.1952, 0.3319], ["Si", 0.1997, 0.903, 0.3329], ["Si", 0.3009, 0.6012, 0.3317], ["Si", 0.4021, 0.3027, 0.3321], ["Si", 0.4967, 0.9998, 0.3313], ["Si", 0.5961, 0.6959, 0.3326], ["Si", 0.699, 0.4049, 0.3328], ["Si", 0.8021, 0.1009, 0.3299], ["Si", 0.8987, 0.7982, 0.3298], ["Si", 0.9983, 0.4987, 0.3303], ["C", 0.15, 0.05, 0.2984], ["C", 0.45, 0.15, 0.2984], ["C", 0.35, 0.45, 0.2984], ["C", 0.65, 0.55, 0.2984], ["C", 0.55, 0.85, 0.2984], ["C", 0.85, 0.95, 0.2984], ["C", 0.75, 0.25, 0.2984], ["C", 0.05, 0.35, 0.2984], ["C", 0.95, 0.65, 0.2984], ["C", 0.25, 0.75, 0.2984], ["Si", 0.0, 0.0, 0.2653], ["Si", 0.3, 0.1, 0.2653], ["Si", 0.2, 0.4, 0.2653], ["Si", 0.5, 0.5, 0.2653], ["Si", 0.4, 0.8, 0.2653], ["Si", 0.7, 0.9, 0.2653], ["Si", 0.6, 0.2, 0.2653], ["Si", 0.9, 0.3, 0.2653], ["Si", 0.8, 0.6, 0.2653], ["Si", 0.1, 0.7, 0.2653], ["C", 0.25, 0.25, 0.2321], ["C", 0.35, 0.95, 0.2321], ["C", 0.45, 0.65, 0.2321], ["C", 0.55, 0.35, 0.2321], ["C", 0.65, 0.05, 0.2321], ["C", 0.75, 0.75, 0.2321], ["C", 0.85, 0.45, 0.2321], ["C", 0.95, 0.15, 0.2321], ["C", 0.05, 0.85, 0.2321], ["C", 0.15, 0.55, 0.2321], ["Si", 0.1, 0.2, 0.1989], ["Si", 0.2, 0.9, 0.1989], ["Si", 0.3, 0.6, 0.1989], ["Si", 0.4, 0.3, 0.1989], ["Si", 0.5, 1.0, 0.1989], ["Si", 0.6, 0.7, 0.1989], ["Si", 0.7, 0.4, 0.1989], ["Si", 0.8, 0.1, 0.1989], ["Si", 0.9, 0.8, 0.1989], ["Si", 1.0, 0.5, 0.1989], ["C", 0.15, 0.05, 0.1658], ["C", 0.45, 0.15, 0.1658], ["C", 0.35, 0.45, 0.1658], ["C", 0.65, 0.55, 0.1658], ["C", 0.55, 0.85, 0.1658], ["C", 0.85, 0.95, 0.1658], ["C", 0.75, 0.25, 0.1658], ["C", 0.05, 0.35, 0.1658], ["C", 0.95, 0.65, 0.1658], ["C", 0.25, 0.75, 0.1658], ["Si", 0.0, 0.0, 0.1326], ["Si", 0.3, 0.1, 0.1326], ["Si", 0.2, 0.4, 0.1326], ["Si", 0.5, 0.5, 0.1326], ["Si", 0.4, 0.8, 0.1326], ["Si", 0.7, 0.9, 0.1326], ["Si", 0.6, 0.2, 0.1326], ["Si", 0.9, 0.3, 0.1326], ["Si", 0.8, 0.6, 0.1326], ["Si", 0.1, 0.7, 0.1326], ["C", 0.25, 0.25, 0.0995], ["C", 0.35, 0.95, 0.0995], ["C", 0.45, 0.65, 0.0995], ["C", 0.55, 0.35, 0.0995], ["C", 0.65, 0.05, 0.0995], ["C", 0.75, 0.75, 0.0995], ["C", 0.85, 0.45, 0.0995], ["C", 0.95, 0.15, 0.0995], ["C", 0.05, 0.85, 0.0995], ["C", 0.15, 0.55, 0.0995], ["Si", 0.0994, 0.1982, 0.0675], ["Si", 0.1954, 0.899, 0.0651], ["Si", 0.2972, 0.6012, 0.0666], ["Si", 0.4005, 0.3005, 0.0678], ["Si", 0.5028, 0.0025, 0.0653], ["Si", 0.6002, 0.7042, 0.067], ["Si", 0.6978, 0.4025, 0.0674], ["Si", 0.7949, 0.0997, 0.0643], ["Si", 0.9015, 0.8013, 0.0641], ["Si", 0.0018, 0.4984, 0.0672], ["C", 0.1464, 0.0521, 0.0334], ["C", 0.4498, 0.1549, 0.033], ["C", 0.3505, 0.4502, 0.0359], ["C", 0.6489, 0.5546, 0.0354], ["C", 0.5515, 0.8512, 0.0315], ["C", 0.8446, 0.9511, 0.0274], ["C", 0.7422, 0.2558, 0.0327], ["C", 0.0496, 0.3468, 0.035], ["C", 0.9551, 0.6451, 0.0324], ["C", 0.2425, 0.7479, 0.0301], ["Si", 0.9956, 0.0264, 0.9974], ["Si", 0.2995, 0.0963, 0.0017], ["Si", 0.2077, 0.3799, 0.0044], ["Si", 0.493, 0.5197, 0.0039], ["Si", 0.3966, 0.8046, 0.0008], ["Si", 0.6976, 0.8709, 0.9928], ["Si", 0.5834, 0.2389, 0.9996], ["Si", 0.8958, 0.3081, 0.0025], ["Si", 0.8018, 0.5898, 0.0032], ["Si", 0.1041, 0.662, 0.9957], ["O", 0.6163, 0.4387, 0.7935], ["Zn", 0.4621, 0.0255, 0.4731], ["Zn", 0.0772, 0.5261, 0.7898], ["O", 0.8498, 0.0413, 0.7333], ["Si", 0.8665, 0.666, 0.5457], ["O", 0.8691, 0.3684, 0.4736], ["O", 0.8287, 0.2838, 0.772], ["O", 0.395, 0.4812, 0.84], ["O", 0.0568, 0.987, 0.4377], ["O", 0.2107, 0.6771, 0.8209], ["O", 0.3213, 0.4321, 0.4206], ["Si", 0.5905, 0.1138, 0.5449], ["O", 0.5117, 0.9644, 0.823], ["O", 0.8219, 0.4151, 0.8453], ["Zn", 0.9215, 0.3998, 0.7267], ["Si", 0.8739, 0.1206, 0.7746], ["Si", 0.5212, 0.7984, 0.821], ["O", 0.755, 0.2409, 0.4178], ["O", 0.7092, 0.0998, 0.8894], ["Zn", 0.6294, 0.9915, 0.6241], ["O", 0.3313, 0.4074, 0.5052], ["O", 0.6409, 0.9176, 0.9471], ["O", 0.0012, 0.8215, 0.6652], ["O", 0.2534, 0.2413, 0.9782], ["O", 0.4339, 0.737, 0.8603], ["Si", 0.4032, 0.701, 0.4863], ["O", 0.7615, 0.1005, 0.6481], ["O", 0.7562, 0.7835, 0.5581], ["O", 0.8745, 0.5372, 0.7734], ["O", 0.2747, 0.3488, 0.6883], ["O", 0.8272, 0.3354, 0.6061], ["Zn", 0.1582, 0.3493, 0.5138], ["O", 0.0576, 0.939, 0.9615], ["Si", 0.4883, 0.3132, 0.6032], ["O", 0.0328, 0.1111, 0.7899], ["O", 0.7765, 0.5652, 0.5181], ["O", 0.5386, 0.3864, 0.9782], ["O", 0.2562, 0.1587, 0.749], ["O", 0.5629, 0.8567, 0.4157], ["O", 0.5095, 0.7046, 0.5252], ["Si", 0.5938, 0.0544, 0.9209], ["O", 0.9814, 0.6852, 0.8766], ["Zn", 0.8979, 0.9729, 0.6836], ["Si", 0.4657, 0.383, 0.8064], ["Si", 0.9634, 0.4192, 0.5942], ["O", 0.5087, 0.1451, 0.5888], ["O", 0.2509, 0.6753, 0.5044], ["O", 0.4659, 0.608, 0.4491], ["Zn", 0.9939, 0.8638, 0.9141], ["O", 0.077, 0.3903, 0.6292], ["O", 0.5334, 0.3871, 0.5608], ["O", 0.045, 0.6879, 0.9486], ["Zn", 0.8317, 0.7496, 0.8467], ["O", 0.0521, 0.342, 0.4187], ["O", 0.8472, 0.4494, 0.9787], ["Si", 0.7806, 0.4246, 0.7975], ["O", 0.0927, 0.4035, 0.8341], ["O", 0.1845, 0.6591, 0.7467], ["O", 0.9026, 0.9287, 0.8686], ["O", 0.4849, 0.1495, 0.4208], ["Si", 0.4292, 0.0878, 0.8446], ["O", 0.169, 0.5148, 0.9786], ["Si", 0.3188, 0.6173, 0.8559], ["Si", 0.2514, 0.3217, 0.737], ["O", 0.9297, 0.589, 0.5878], ["O", 0.2024, 0.9089, 0.7729], ["O", 0.2375, 0.7427, 0.4168], ["O", 0.9659, 0.6553, 0.4197], ["O", 0.206, 0.5983, 0.6544], ["O", 0.7469, 0.1477, 0.5447], ["O", 0.5641, 0.9566, 0.5288], ["Si", 0.4811, 0.3585, 0.5142], ["O", 0.0705, 0.1789, 0.497], ["O", 0.7858, 0.0721, 0.8138], ["O", 0.2737, 0.1044, 0.449], ["O", 0.4519, 0.0631, 0.8942], ["O", 0.3522, 0.9527, 0.978], ["O", 0.1038, 0.3881, 0.7456], ["Si", 0.1506, 0.7834, 0.5286], ["O", 0.824, 0.9446, 0.4182], ["O", 0.8147, 0.3442, 0.6854], ["O", 0.6728, 0.7416, 0.8191], ["O", 0.0019, 0.4354, 0.908], ["Si", 0.2269, 0.4337, 0.648], ["O", 0.485, 0.2338, 0.8277], ["Zn", 0.1126, 0.713, 0.6984], ["O", 0.5914, 0.3196, 0.641], ["Si", 0.0668, 0.588, 0.9072], ["O", 0.9394, 0.1722, 0.9768], ["O", 0.5975, 0.4059, 0.4829], ["O", 0.5451, 0.8443, 0.6007], ["Si", 0.9715, 0.3609, 0.8637], ["O", 0.9505, 0.1972, 0.871], ["Si", 0.1909, 0.0691, 0.7862], ["Zn", 0.0881, 0.7278, 0.6191], ["O", 0.3918, 0.8482, 0.4617], ["O", 0.3718, 0.3875, 0.7653], ["O", 0.2684, 0.0826, 0.8302], ["Si", 0.7484, 0.4749, 0.4778], ["O", 0.7252, 0.566, 0.436], ["O", 0.0113, 0.3673, 0.5503], ["O", 0.4909, 0.1862, 0.5102], ["O", 0.7594, 0.723, 0.9762], ["Si", 0.2624, 0.7563, 0.779], ["Si", 0.8397, 0.0789, 0.8604], ["Si", 0.5911, 0.8116, 0.5548], ["O", 0.4285, 0.7543, 0.7806], ["Si", 0.7533, 0.274, 0.647], ["O", 0.9927, 0.7313, 0.5208], ["Si", 0.1382, 0.0505, 0.4752], ["Zn", 0.8872, 0.2396, 0.5173], ["O", 0.5973, 0.1598, 0.9579], ["O", 0.3394, 0.3758, 0.6142], ["O", 0.1742, 0.9347, 0.5079], ["O", 0.1824, 0.7944, 0.5756], ["O", 0.4465, 0.6591, 0.9779], ["O", 0.2303, 0.5935, 0.8967]]}, "structure_after_r2scan": {"lattice_angstrom": [[8.708, 4.354, 0.0], [-4.354, 8.708, 0.0], [0.0, 0.0, 32.829]], "sites_fractional": [["Si", 0.9718, 0.9921, 0.3962], ["Si", 0.3304, 0.109, 0.4007], ["Si", 0.1894, 0.3954, 0.3935], ["Si", 0.4639, 0.5075, 0.4051], ["Si", 0.4, 0.8035, 0.4047], ["Si", 0.6982, 0.8992, 0.3909], ["Si", 0.6164, 0.2046, 0.3928], ["Si", 0.9039, 0.2974, 0.3967], ["Si", 0.8275, 0.6023, 0.4], ["Si", 0.1054, 0.7011, 0.3933], ["C", 0.2529, 0.2429, 0.3657], ["C", 0.3512, 0.9531, 0.3685], ["C", 0.4473, 0.6529, 0.368], ["C", 0.5493, 0.3614, 0.3681], ["C", 0.6525, 0.0527, 0.3606], ["C", 0.7526, 0.7412, 0.3648], ["C", 0.8539, 0.4512, 0.3654], ["C", 0.9492, 0.1471, 0.3638], ["C", 0.0475, 0.8531, 0.3639], ["C", 0.1495, 0.5484, 0.3621], ["Si", 0.1013, 0.1955, 0.3318], ["Si", 0.2012, 0.9037, 0.3329], ["Si", 0.302, 0.6014, 0.3318], ["Si", 0.4021, 0.302, 0.3324], ["Si", 0.4984, 0.9999, 0.3313], ["Si", 0.5981, 0.6955, 0.3331], ["Si", 0.7002, 0.4054, 0.3329], ["Si", 0.802, 0.1012, 0.3296], ["Si", 0.8997, 0.7982, 0.3308], ["Si", 0.9995, 0.4996, 0.3306], ["C", 0.15, 0.05, 0.2984], ["C", 0.45, 0.15, 0.2984], ["C", 0.35, 0.45, 0.2984], ["C", 0.65, 0.55, 0.2984], ["C", 0.55, 0.85, 0.2984], ["C", 0.85, 0.95, 0.2984], ["C", 0.75, 0.25, 0.2984], ["C", 0.05, 0.35, 0.2984], ["C", 0.95, 0.65, 0.2984], ["C", 0.25, 0.75, 0.2984], ["Si", 0.0, 0.0, 0.2653], ["Si", 0.3, 0.1, 0.2653], ["Si", 0.2, 0.4, 0.2653], ["Si", 0.5, 0.5, 0.2653], ["Si", 0.4, 0.8, 0.2653], ["Si", 0.7, 0.9, 0.2653], ["Si", 0.6, 0.2, 0.2653], ["Si", 0.9, 0.3, 0.2653], ["Si", 0.8, 0.6, 0.2653], ["Si", 0.1, 0.7, 0.2653], ["C", 0.25, 0.25, 0.2321], ["C", 0.35, 0.95, 0.2321], ["C", 0.45, 0.65, 0.2321], ["C", 0.55, 0.35, 0.2321], ["C", 0.65, 0.05, 0.2321], ["C", 0.75, 0.75, 0.2321], ["C", 0.85, 0.45, 0.2321], ["C", 0.95, 0.15, 0.2321], ["C", 0.05, 0.85, 0.2321], ["C", 0.15, 0.55, 0.2321], ["Si", 0.1, 0.2, 0.1989], ["Si", 0.2, 0.9, 0.1989], ["Si", 0.3, 0.6, 0.1989], ["Si", 0.4, 0.3, 0.1989], ["Si", 0.5, 1.0, 0.1989], ["Si", 0.6, 0.7, 0.1989], ["Si", 0.7, 0.4, 0.1989], ["Si", 0.8, 0.1, 0.1989], ["Si", 0.9, 0.8, 0.1989], ["Si", 1.0, 0.5, 0.1989], ["C", 0.15, 0.05, 0.1658], ["C", 0.45, 0.15, 0.1658], ["C", 0.35, 0.45, 0.1658], ["C", 0.65, 0.55, 0.1658], ["C", 0.55, 0.85, 0.1658], ["C", 0.85, 0.95, 0.1658], ["C", 0.75, 0.25, 0.1658], ["C", 0.05, 0.35, 0.1658], ["C", 0.95, 0.65, 0.1658], ["C", 0.25, 0.75, 0.1658], ["Si", 0.0, 0.0, 0.1326], ["Si", 0.3, 0.1, 0.1326], ["Si", 0.2, 0.4, 0.1326], ["Si", 0.5, 0.5, 0.1326], ["Si", 0.4, 0.8, 0.1326], ["Si", 0.7, 0.9, 0.1326], ["Si", 0.6, 0.2, 0.1326], ["Si", 0.9, 0.3, 0.1326], ["Si", 0.8, 0.6, 0.1326], ["Si", 0.1, 0.7, 0.1326], ["C", 0.25, 0.25, 0.0995], ["C", 0.35, 0.95, 0.0995], ["C", 0.45, 0.65, 0.0995], ["C", 0.55, 0.35, 0.0995], ["C", 0.65, 0.05, 0.0995], ["C", 0.75, 0.75, 0.0995], ["C", 0.85, 0.45, 0.0995], ["C", 0.95, 0.15, 0.0995], ["C", 0.05, 0.85, 0.0995], ["C", 0.15, 0.55, 0.0995], ["Si", 0.0999, 0.1992, 0.0675], ["Si", 0.1974, 0.8979, 0.0654], ["Si", 0.2968, 0.6011, 0.0662], ["Si", 0.4014, 0.3003, 0.0673], ["Si", 0.5033, 0.0017, 0.0653], ["Si", 0.6005, 0.7021, 0.0671], ["Si", 0.6987, 0.4012, 0.0672], ["Si", 0.7947, 0.0997, 0.065], ["Si", 0.901, 0.7988, 0.0647], ["Si", 0.0026, 0.4987, 0.0664], ["C", 0.1491, 0.0519, 0.0343], ["C", 0.4531, 0.1538, 0.0322], ["C", 0.3508, 0.4499, 0.0358], ["C", 0.6496, 0.5526, 0.0351], ["C", 0.5515, 0.8494, 0.0322], ["C", 0.842, 0.9491, 0.0301], ["C", 0.7449, 0.2538, 0.0326], ["C", 0.0505, 0.346, 0.0344], ["C", 0.9556, 0.6454, 0.0315], ["C", 0.243, 0.748, 0.0301], ["Si", 0.9959, 0.0154, 0.0022], ["Si", 0.3007, 0.0978, 0.002], ["Si", 0.2076, 0.3841, 0.0039], ["Si", 0.4934, 0.5178, 0.0039], ["Si", 0.3971, 0.8039, 0.0013], ["Si", 0.6997, 0.8679, 0.9955], ["Si", 0.5888, 0.2372, 0.9989], ["Si", 0.8993, 0.3011, 0.002], ["Si", 0.803, 0.5857, 0.003], ["Si", 0.101, 0.674, 0.9932], ["O", 0.6529, 0.4141, 0.7971], ["Zn", 0.4836, 0.0064, 0.4705], ["Zn", 0.1011, 0.4936, 0.8013], ["O", 0.8811, 0.0034, 0.7352], ["Si", 0.8861, 0.6269, 0.5486], ["O", 0.8899, 0.3373, 0.476], ["O", 0.8554, 0.2475, 0.7732], ["O", 0.4328, 0.466, 0.8427], ["O", 0.0467, 0.037, 0.4369], ["O", 0.2455, 0.6421, 0.8153], ["O", 0.3212, 0.434, 0.4208], ["Si", 0.6209, 0.0842, 0.5454], ["O", 0.5453, 0.9505, 0.8261], ["O", 0.8564, 0.3569, 0.8485], ["Zn", 0.9574, 0.3719, 0.7304], ["Si", 0.9052, 0.0856, 0.776], ["Si", 0.5487, 0.7849, 0.8232], ["O", 0.7567, 0.2436, 0.417], ["O", 0.7328, 0.0752, 0.8901], ["Zn", 0.658, 0.9636, 0.6249], ["O", 0.3606, 0.3807, 0.5079], ["O", 0.644, 0.9184, 0.9506], ["O", 0.0421, 0.8059, 0.6631], ["O", 0.2533, 0.2425, 0.9787], ["O", 0.4498, 0.7276, 0.8606], ["Si", 0.4251, 0.6776, 0.487], ["O", 0.791, 0.0692, 0.6505], ["O", 0.781, 0.7508, 0.5589], ["O", 0.9083, 0.5012, 0.78], ["O", 0.3043, 0.34, 0.6913], ["O", 0.861, 0.3045, 0.6099], ["Zn", 0.1913, 0.3248, 0.5205], ["O", 0.0488, 0.8891, 0.9741], ["Si", 0.5223, 0.2817, 0.605], ["O", 0.0645, 0.0835, 0.79], ["O", 0.793, 0.5206, 0.5242], ["O", 0.5377, 0.3836, 0.9783], ["O", 0.2853, 0.1453, 0.75], ["O", 0.5629, 0.8646, 0.4164], ["O", 0.5306, 0.6782, 0.5264], ["Si", 0.6123, 0.0516, 0.9222], ["O", 0.0109, 0.6189, 0.8639], ["Zn", 0.93, 0.947, 0.6839], ["Si", 0.4993, 0.3659, 0.8088], ["Si", 0.993, 0.3946, 0.5981], ["O", 0.5407, 0.1148, 0.5901], ["O", 0.2723, 0.6447, 0.5042], ["O", 0.4885, 0.5872, 0.4495], ["Zn", 0.9841, 0.8475, 0.9233], ["O", 0.1097, 0.3649, 0.6321], ["O", 0.5652, 0.3561, 0.5626], ["O", 0.0474, 0.6699, 0.9414], ["Zn", 0.8603, 0.7091, 0.8459], ["O", 0.0523, 0.3439, 0.4173], ["O", 0.8493, 0.4441, 0.9785], ["Si", 0.8142, 0.3838, 0.8015], ["O", 0.1303, 0.346, 0.8379], ["O", 0.2556, 0.6455, 0.7374], ["O", 0.9174, 0.8867, 0.874], ["O", 0.487, 0.1518, 0.421], ["Si", 0.4557, 0.0721, 0.8459], ["O", 0.1705, 0.5219, 0.9793], ["Si", 0.3458, 0.5996, 0.8551], ["Si", 0.2834, 0.3111, 0.7399], ["O", 0.9523, 0.5626, 0.5923], ["O", 0.2369, 0.8863, 0.7725], ["O", 0.2413, 0.7468, 0.4175], ["O", 0.9723, 0.6577, 0.4199], ["O", 0.2438, 0.5791, 0.649], ["O", 0.7766, 0.1211, 0.5463], ["O", 0.5958, 0.9278, 0.5299], ["Si", 0.5101, 0.3302, 0.516], ["O", 0.1094, 0.1502, 0.507], ["O", 0.824, 0.0342, 0.8163], ["O", 0.2874, 0.0747, 0.4494], ["O", 0.471, 0.0572, 0.8957], ["O", 0.3508, 0.9525, 0.9785], ["O", 0.1381, 0.3811, 0.7505], ["Si", 0.1608, 0.7506, 0.5243], ["O", 0.8282, 0.943, 0.4182], ["O", 0.8522, 0.3078, 0.6891], ["O", 0.6964, 0.7212, 0.8229], ["O", 0.0345, 0.4016, 0.9103], ["Si", 0.2614, 0.413, 0.6486], ["O", 0.514, 0.2161, 0.8293], ["Zn", 0.165, 0.7051, 0.6938], ["O", 0.6249, 0.2887, 0.6432], ["Si", 0.0871, 0.5593, 0.9035], ["O", 0.9459, 0.1578, 0.9781], ["O", 0.6192, 0.3799, 0.4834], ["O", 0.5719, 0.8165, 0.6019], ["Si", 0.0079, 0.3124, 0.868], ["O", 0.9863, 0.1485, 0.8773], ["Si", 0.2236, 0.0467, 0.7859], ["Zn", 0.1199, 0.708, 0.6158], ["O", 0.4073, 0.8273, 0.4651], ["O", 0.4068, 0.3724, 0.7678], ["O", 0.2982, 0.0607, 0.83], ["Si", 0.7713, 0.4466, 0.4802], ["O", 0.752, 0.5512, 0.4413], ["O", 0.0387, 0.3503, 0.5534], ["O", 0.5194, 0.1573, 0.5113], ["O", 0.7624, 0.722, 0.9768], ["Si", 0.3032, 0.7336, 0.7751], ["Si", 0.8667, 0.0419, 0.8637], ["Si", 0.6162, 0.7831, 0.5557], ["O", 0.4671, 0.7423, 0.7814], ["Si", 0.7863, 0.2424, 0.6504], ["O", 0.0111, 0.6767, 0.5207], ["Si", 0.1471, 0.0335, 0.475], ["Zn", 0.9195, 0.2161, 0.5206], ["O", 0.6231, 0.1678, 0.9561], ["O", 0.373, 0.342, 0.6168], ["O", 0.1546, 0.8886, 0.4968], ["O", 0.1941, 0.7863, 0.5704], ["O", 0.4481, 0.6586, 0.9784], ["O", 0.2518, 0.5748, 0.8947]]}, "definitions": "The barrier for holes is the channel's valence edge less the insulator's, and that for electrons is the insulator's conduction edge less the channel's. By our own rule, the glass's valence edge passes over one filled level for every 20 anions, which in oxides usually puts it 0.2 to 0.7 eV under the highest, and with nitrogen can put it further. Its conduction edge passes over up to as many empty levels that are spread over fewer than ten atoms.", "run_times": ["r²SCAN and HSE06 on the channel's crystal in our DFT code (8 atoms): 9 s on 16 vCPUs (AMD EPYC).", "melt, quench and vibrations of the glass with PET-MAD, 6 runs (119 atoms): 2,493 to 3,565 s each on 4 vCPUs (AMD EPYC).", "r²SCAN relaxation of the glass in our DFT code, 6 runs (119 atoms): 314 to 859 s each on 16 vCPUs (AMD EPYC).", "levels of the glass in our DFT code, once with HSE06 and twice with dielectric-dependent PBE0, 6 runs (119 atoms): 268 to 503 s each on 16 vCPUs (AMD EPYC, Intel Xeon).", "melt and quench of the insulator on the channel with PET-MAD, 10 runs (247 atoms): 660 to 1,842 s each on 16 vCPUs (AMD EPYC, Intel Xeon).", "r²SCAN relaxation of the stack in our DFT code, 10 runs (247 atoms): 121 to 263 s each on 16 vCPUs (AMD EPYC, Intel Xeon)."]}